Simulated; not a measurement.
{"formula": "TlI", "space_group": "Fm-3m", "property": "spin–orbit splittings at the band edges", "method": {"name": "r²SCAN with spin–orbit coupling", "program": "dft", "known_error": "In our tests on 11 semiconductors with no atom heavier than tellurium, r²SCAN's split-off energies were typically 5% under the measured ones (in Carrier and Wei, arXiv:cond-mat/0403409), while its gaps are usually too narrow, and its spin splittings have had only one test against measurement (Sakano et al., arXiv:1205.3005)."}, "notes": ["The bands, and so the gap, were made self-consistent with spin–orbit coupling, with no atom moved.", "The crystal has an inversion, which with time reversal keeps every level twofold, so no band's spins are split.", "The remaining notes are on the crystal's structure and ground state.", "A real form can lie above another if it is made at high pressure or temperature. DFT can also misrank two forms, as r²SCAN puts rutile above anatase, and hcp Co above bcc.", "Without spin–orbit coupling, the gap in r²SCAN+rVV10 of a halide of Tl or Pb is typically about 10% too narrow.", "With spin–orbit coupling a gap in r²SCAN+rVV10 is usually too narrow, so it needn't be nearer the real one than the gap without."], "structure": {"cell": {"a": 6.953}, "sites": [["Tl", "4a", 0, 0, 0], ["I", "4b", 0.5, 0.5, 0.5]], "relaxed_in": "r²SCAN+rVV10", "starting_structure": "a calculated one from the Materials Project"}, "values": {"r²SCAN_gap_without_the_coupling_eV": 2.33, "r²SCAN_gap_with_the_coupling_eV": 1.96, "valence_top_at": "L", "conduction_bottom_at": "L", "valence_spin_splitting_meV": 0, "valence_spin_splitting_coefficient_α_eV_Å": 0, "conduction_spin_splitting_meV": 0, "conduction_spin_splitting_coefficient_α_eV_Å": 0}, "measured": ["Measured on TlI (Cmcm): band gap 2.79 eV.", "Measured on TlI (Cmcm): band gap 2.8 eV."], "ground_state": {"method": "r²SCAN+rVV10", "program": "dft", "energy_above_hull_meV_per_atom": 20, "magnetic_order": "none"}, "notes_on_the_results": {"notes": ["Without the coupling, neither edge is a threefold level that lies clear of the other bands, so no split-off energy is given.", "The remaining notes are on the crystal's structure and ground state.", "The crystal lies 20 meV per atom above another structure of this formula, a measured one (COD 9008981) in space group Cmcm."]}, "run_times": {"this_property": ["r²SCAN single point, 2 runs (2 atoms): 4 s (5×5×5 k-mesh) and 5 s (432 k-points) on 4 vCPUs (AMD EPYC).", "r²SCAN single point with band energies, 2 runs (2 atoms, 5×5×5 k-mesh): 5 s (bands at 48 k-points) and 5 s (bands at 12 k-points) on 4 vCPUs (AMD EPYC).", "r²SCAN+SOC single point with band energies (2 atoms, 5×5×5 k-mesh, with a search for the band edges over many further k-points): 9 s on 4 vCPUs (AMD EPYC).", "Together these used 1.9 vCPU-minutes."]}}